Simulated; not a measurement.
{"subject": "A step of wet etching: the Al–N bond of Al(OH)F(H₂O)–NHAl(OH)₂(H₂O), attacked in water by H₃O⁺ (hydrolysis), with 3 further water molecules", "context": "The cluster is a free molecule that stands for one site of AlN, with no lattice to hold it. A metal starts with at most four neighbours here, fewer than it has in many solids, and so may react far more easily than its film. Its levels include its uptake of water, which is taken to be fast, so they aren't like for like with a nonmetal's. It can take up only the case's own few waters, which it shares with any second metal, so it may still have too few. The etchant is met in acid baths. Clusters and etchants are crossed systematically, so this needn't be a workable etch, and one step's rate isn't a film's etch rate.", "cluster_smiles": "[OH][Al]([OH])(<-[OH2])[NH:2][Al:1]([OH])(<-[OH2])[F]", "etchant_smiles": "[OH3+:3]", "numbered_atoms": "1 is the centre, 2 leaves it, and 3 or an atom like it attacks. Protons on N, O, S and halogens are free to move, so the names are of the starting forms.", "total_charge": 1, "method": {"search": "A learned potential (OrbMol-v2), with a correction for the solvent that we fitted to DFT, searched at random for the complexes, intermediates and saddles, with protons passing directly or by way of the other molecules. It kept only paths on which the named etchant breaks the named bond, though a water may bind the centre too, and which leave the cluster's other bonds whole. So an attack by another of the molecules, on another bond or on a capping group may be faster. It also left out structures with a further bridge to a metal, which can be much lower. Most of that search ran on a quicker network that we taught to copy the potential, which then refined the lowest. A second search tried more of the waters on each metal, and other ways of sharing them and their protons, at the minima and saddles of the likelier paths, and a third did so again at those that then seemed to decide the barrier. DFT converged those that seemed clearly lower, and ωB97M-V chose among them. B3LYP-D4 binds each of a metal's ligands about 10 kJ/mol more weakly than ωB97M-V. That, and its liking for H₃O⁺, were then allowed for in choosing those forms, the paths and the side wells. All structures are closed shells, so no path by way of radicals, or of the solid's own electrons and holes, was searched.", "structures_and_vibrations": "B3LYP-D4 in PySCF, in a C-PCM continuum of water with SMD's radii (but at least 2 Å for metals), then converged the lowest candidates, followed each saddle downhill to both its ends by relaxations in short steps, and gave the vibrations, by differences of its forces. Its basis is def2-SVP on H to F, and def2-TZVP on heavier atoms without the main groups' f functions, with diffuse functions on N, chalcogens and halogens. Every structure, vibration and energy here is from DFT or beyond. ", "energies": "Final energies are single points by PySCF, in the def2-TZVPD basis with density fitting, in SMD's continuum of water at 25 °C, with SMD18's radii for Br and I and at least 2 Å for each metal. Elements past Kr have def2's scalar-relativistic core potentials, and there is no other relativity, no spin–orbit coupling and no counterpoise correction. The second continuum is C-PCM, with 1.2 times the van der Waals radii (1.32 Å for H, and at least 2.4 Å for metals) and no surface tensions. The values in a vacuum are on the same structures. There most ions with two or more negative charges don't bind their last electrons, which only the basis holds in. CCSD(T) is a composite estimate of its basis limit in a vacuum, with ωB97M-V's solvation energy added: Hartree–Fock in quadruple zeta, MP2's correlation extrapolated from triple and quadruple zeta (both by PySCF), and Psi4's DLPNO-CCSD(T) less its local MP2 in triple zeta, with its normal cut-offs, but for a tight one on pairs and looser ones on triples. The bases are jun-cc-pV(n+d)Z for H, B to F and Al to Cl, cc-pwCVnZ for the d block, and aug-cc-pwCVnZ less its highest diffuse shell for the heavier p block, with core potentials from Cu on. The d block's outer cores and the heavier p block's d shells are correlated, and other cores are frozen. On 14 small reactions of ours, the local approximation was 0.014 eV (0.6% of their mean size) from canonical CCSD(T) on average, and at most 0.04 eV (3%), and bound every complex a little too weakly.", "charges_and_bond_orders": "Charges, Wiberg's bond orders (both in intrinsic atomic orbitals) and frontier levels are ωB97M-V's in SMD. Atoms are numbered by their lines in that point's own structure, and angles are in degrees.", "free_energies": "A free energy adds to each method's energy the zero-point and thermal terms of a rigid rotor and harmonic oscillator, with Grimme's free-rotor entropy for soft modes, at 1 mol/L. Each state is the lowest arrangement that was found for it, with no symmetry number or entropy of conformers, so values are for one bond. Changes of conformer and of hydrogen bonds, the moves of protons away from an intermediate's centre or within the reactants' and products' complexes, and a metal's uptake of water are all taken to be fast.", "barriers_and_rates": "The barrier is the largest rise in free energy along the path, from the separate reactants, their complex, or any intermediate that is reached before that rise's top. B3LYP-D4, with estimated thermal terms, judges which minima off the path are so reached. But where such a minimum seemed deep enough to raise the barrier, and its way in lay within about 30 kJ/mol of that top, ωB97M-V at 25 °C settles it for all methods. Every method's barrier is along the path that is lowest by ωB97M-V, which needn't be its own lowest. Rates are Eyring's, with no tunnelling or recrossing. The continuum is that of pure water at 25 °C at every temperature, which is a rough stand-in for a hot or concentrated bath, and its own entropy is counted in the energy. Bringing molecules together costs a gas's entropy here, so a barrier from the separate reactants probably grows too fast with temperature, by roughly 15 kJ/mol in 100 K, and these rates give no reliable activation energy."}, "known_errors": "These calculations missed their check against measurements, in every method. On 31 measured rates of molecules in water, ωB97M-V's barriers are 13 kJ/mol (17%) off on average, which is over a hundredfold in rate. It orders 49 of 53 clearly different pairs of molecules' rates rightly, but its differences are about as far off as the measured ones are large. Against 19 etch rates of Si, Ge and their compounds, each taken as one site's barrier, it's 27 kJ/mol (30%) off, and orders only 16 of 21 clear pairs rightly, so it doesn't predict selectivities. Its 22 activation energies are 30 kJ/mol (51%) too low on average. No molecule tested an oxidation, fluoride's attack on Si, or any bond of Si or Ge but Si–O, and nothing tested HfO₂, ZrO₂, a low-k film or any III–V compound but AlN. For metals, ωB97M-V's barriers are 15 kJ/mol (29%) too low on average for eight exchanges on dissolved Al and Ga. Against nine etch rates of metals' oxides they are 44 (54%) too low, and order only 8 of 14 clear pairs rightly. Water's own path also runs in such a bath, so a barrier above water's doesn't mean that this etchant slows the step. In our own tests, three new searches in place of the one, with an earlier and less thorough way of following them up, moved 102 barriers by 4 kJ/mol (6%) on average, 13 of them by over 10, and by at most 26. Converging and vibrating the structures again in a triple-zeta basis on every atom moved 21 smaller cases' barriers by 1.2 kJ/mol (1.4%) on average, and by at most 4. The forces leave out the grid's response. Adding it, on a finer grid, moved 34 structures' free energies by 0.3 kJ/mol on average (0.4% of a typical barrier), and by at most 3.", "separate_reactants": {"about": "The zero of every level is the cluster alone at 1 mol/L, and the etchant together with its waters at 1 mol/L, each in the continuum. The cluster's form has NH₂(Al)(Al) and OH(Al) in place of the named form's NH(Al)(Al) and OH₂(Al), since none was found that is clearly lower by ωB97M-V. Its metal has taken up no more water there, so the other levels include any that it then binds.", "cluster": {"centre": "Al6", "centre's_charge": 1.6, "centre's_neighbours": [{"atoms": "Al6–N5", "group": "NH₂(Al), which leaves", "length_ang": 1.918, "bond_order": 0.45, "charge": -1.07, "hydrogen_bonds_accepted": 0}, {"atoms": "Al6–O7", "group": "OH", "length_ang": 1.773, "bond_order": 0.55, "charge": -0.91, "hydrogen_bonds_accepted": 1, "angle_from_the_leaving_atom": 101}, {"atoms": "Al6–O8", "group": "OH", "length_ang": 1.739, "bond_order": 0.66, "charge": -0.99, "hydrogen_bonds_accepted": 0, "angle_from_the_leaving_atom": 112}, {"atoms": "Al6–F9", "group": "F", "length_ang": 1.705, "bond_order": 0.56, "charge": -0.66, "hydrogen_bonds_accepted": 0, "angle_from_the_leaving_atom": 108}], "highest_filled_eV": -10.97, "lowest_empty_eV": 0.445}, "etchant_with_its_waters": {"molecules": "H₃O⁺ + 3 H₂O", "highest_filled_eV": -12.24, "imaginary_modes_counted_as_real_per_cm": ["30i"]}}, "mechanism": "hydrolysis, in which the metal's uptake of water isn't counted as a step of its own", "lowest_path_found": [{"point": "the reactants' complex", "molecules": "Al₂H₁₃NO₇F⁺ + 2 H₂O", "free_energy_at_25_C_kJ_per_mol": {"ωB97M-V": -42.6, "PBE0-D3(BJ)": -31.8, "r²SCAN-D4": -42.9, "LC-ωPBE-D3(BJ)": -36.1, "ωB97M-V in C-PCM": -56.2}, "energy_without_thermal_terms_by_ωB97M-V_kJ_per_mol": -133.5, "centre": "Al6", "centre's_charge": 1.5, "centre's_neighbours": [{"atoms": "Al6–N5", "group": "NH₂(Al), which leaves", "length_ang": 1.989, "bond_order": 0.42, "charge": -1.04, "hydrogen_bonds_accepted": 0}, {"atoms": "Al6–O7", "group": "OH₂", "length_ang": 1.982, "bond_order": 0.34, "charge": -0.7, "hydrogen_bonds_accepted": 0, "angle_from_the_leaving_atom": 177}, {"atoms": "Al6–O8", "group": "OH₂", "length_ang": 1.93, "bond_order": 0.36, "charge": -0.73, "hydrogen_bonds_accepted": 0, "angle_from_the_leaving_atom": 94}, {"atoms": "Al6–F9", "group": "F", "length_ang": 1.751, "bond_order": 0.5, "charge": -0.69, "hydrogen_bonds_accepted": 0, "angle_from_the_leaving_atom": 96}, {"atoms": "Al6–O11", "group": "OH₂", "length_ang": 1.955, "bond_order": 0.35, "charge": -0.72, "hydrogen_bonds_accepted": 0, "angle_from_the_leaving_atom": 92}, {"atoms": "Al6–O12", "group": "OH₂", "length_ang": 1.965, "bond_order": 0.35, "charge": -0.72, "hydrogen_bonds_accepted": 0, "angle_from_the_leaving_atom": 89}]}, {"point": "saddle 1", "what": "Between the two ends of its descents, Al6–N5 breaks and H27 moves from O12 to N5.", "unstable_mode_per_cm": "177i", "that_mode_mostly_changes": ["N5–H27", "N5–Al6"], "free_energy_at_25_C_kJ_per_mol": {"ωB97M-V": 30.9, "PBE0-D3(BJ)": 34.1, "r²SCAN-D4": 23.3, "LC-ωPBE-D3(BJ)": 38.5, "ωB97M-V in C-PCM": 24.7}, "energy_without_thermal_terms_by_ωB97M-V_kJ_per_mol": -56.3, "centre": "Al6", "centre's_charge": 1.56, "centre's_neighbours": [{"atoms": "Al6–N5", "group": "NH₂(Al), which leaves", "length_ang": 2.878, "bond_order": 0.12, "charge": -1.06, "hydrogen_bonds_accepted": 1}, {"atoms": "Al6–O7", "group": "OH₂", "length_ang": 1.879, "bond_order": 0.41, "charge": -0.74, "hydrogen_bonds_accepted": 0, "angle_from_the_leaving_atom": 81}, {"atoms": "Al6–O8", "group": "OH₂", "length_ang": 1.895, "bond_order": 0.39, "charge": -0.73, "hydrogen_bonds_accepted": 0, "angle_from_the_leaving_atom": 91}, {"atoms": "Al6–F9", "group": "F", "length_ang": 1.707, "bond_order": 0.55, "charge": -0.66, "hydrogen_bonds_accepted": 0, "angle_from_the_leaving_atom": 167}, {"atoms": "Al6–O11", "group": "OH₂", "length_ang": 1.887, "bond_order": 0.4, "charge": -0.74, "hydrogen_bonds_accepted": 0, "angle_from_the_leaving_atom": 79}, {"atoms": "Al6–O12", "group": "OH₂", "length_ang": 1.916, "bond_order": 0.36, "charge": -0.72, "hydrogen_bonds_accepted": 0, "angle_from_the_leaving_atom": 67}], "other_changing_bonds": [{"atoms": "N5–H27", "length_ang": 1.898, "bond_order": 0.08}]}, {"point": "the products' complex", "molecules": "AlH₁₂NO₅²⁺ + AlH₃O₃F⁻ + H₂O", "free_energy_at_25_C_kJ_per_mol": {"ωB97M-V": -93.6, "PBE0-D3(BJ)": -86.5, "r²SCAN-D4": -101.7, "LC-ωPBE-D3(BJ)": -89.2, "ωB97M-V in C-PCM": -110.0}, "energy_without_thermal_terms_by_ωB97M-V_kJ_per_mol": -179.9, "centre": "Al6", "centre's_charge": 1.6, "centre's_neighbours": [{"atoms": "Al6–N5", "group": "NH₃(Al), which leaves", "length_ang": 5.732, "bond_order": 0, "charge": -0.8, "hydrogen_bonds_accepted": 0}, {"atoms": "Al6–O8", "group": "OH", "length_ang": 1.765, "bond_order": 0.55, "charge": -0.93, "hydrogen_bonds_accepted": 1}, {"atoms": "Al6–F9", "group": "F", "length_ang": 1.705, "bond_order": 0.56, "charge": -0.66, "hydrogen_bonds_accepted": 0}, {"atoms": "Al6–O11", "group": "OH", "length_ang": 1.765, "bond_order": 0.56, "charge": -0.93, "hydrogen_bonds_accepted": 1}, {"atoms": "Al6–O13", "group": "OH", "length_ang": 1.765, "bond_order": 0.56, "charge": -0.93, "hydrogen_bonds_accepted": 1}]}], "barrier": {"at_25_C_kJ_per_mol": {"ωB97M-V": 73.5, "PBE0-D3(BJ)": 65.9, "r²SCAN-D4": 66.2, "LC-ωPBE-D3(BJ)": 74.5, "ωB97M-V in C-PCM": 80.9}, "range_over_the_methods_kJ_per_mol": 15.0, "that_range_as_percent_of_ωB97M-V's_barrier": 20, "by_ωB97M-V_it_runs": "from the reactants' complex to saddle 1", "its_parts_by_ωB97M-V_kJ_per_mol": {"energy_in_a_vacuum": 99.8, "the_continuum": -22.7, "zero_point_energy": -5.8, "thermal_enthalpy": -3.0, "minus_T_times_entropy": 5.1}, "the_same_rise_by_the_structures'_B3LYP-D4_kJ_per_mol": 67.8}, "rates": [{"celsius": 25, "barrier_by_ωB97M-V_kJ_per_mol": 73.5, "log10_of_the_rate_per_second_with_1_mol_per_L_of_etchant": {"ωB97M-V": -0.1, "PBE0-D3(BJ)": 1.2, "r²SCAN-D4": 1.2, "LC-ωPBE-D3(BJ)": -0.3, "ωB97M-V in C-PCM": -1.4}}, {"celsius": 80, "barrier_by_ωB97M-V_kJ_per_mol": 74.4, "log10_of_the_rate_per_second_with_1_mol_per_L_of_etchant": {"ωB97M-V": 1.9, "PBE0-D3(BJ)": 3.0, "r²SCAN-D4": 2.9, "LC-ωPBE-D3(BJ)": 1.7, "ωB97M-V in C-PCM": 0.8}}, {"celsius": 160, "barrier_by_ωB97M-V_kJ_per_mol": 76.1, "log10_of_the_rate_per_second_with_1_mol_per_L_of_etchant": {"ωB97M-V": 3.8, "PBE0-D3(BJ)": 4.7, "r²SCAN-D4": 4.7, "LC-ωPBE-D3(BJ)": 3.7, "ωB97M-V in C-PCM": 2.9}}], "net_reaction": {"about": "That bond's reaction with the neutral reagent, between separate molecules in the continuum with no explicit water, each at 1 mol/L but for water, which is pure. The form of [OH][Al]([OH])(<-[OH2])[NH][Al]([OH])(<-[OH2])[F] that is used has NH₂(Al)(Al) and OH(Al) in place of the named form's NH(Al)(Al) and OH₂(Al), since none was found that is clearly lower by ωB97M-V. The form of [NH2][Al]([OH])([OH])<-[OH2] that is used has NH₃(Al) and OH(Al) in place of the named form's NH₂(Al) and OH₂(Al), since none was found that is clearly lower by ωB97M-V. Against eight measured equilibria, ωB97M-V's net reactions are 28 kJ/mol (109%) too favourable for the four in which HF replaces a borate's OH, and 6 (47%) off on average for the rest.", "smiles": "O + [OH][Al]([OH])(<-[OH2])[NH][Al]([OH])(<-[OH2])[F] >> [NH2][Al]([OH])([OH])<-[OH2] + [OH][Al]([OH])(<-[OH2])[F]", "free_energy_at_25_C_kJ_per_mol": {"ωB97M-V": -32.5, "PBE0-D3(BJ)": -24.3, "r²SCAN-D4": -28.7, "LC-ωPBE-D3(BJ)": -27.3, "CCSD(T)": -35.3, "ωB97M-V in C-PCM": -25.4}, "energy_without_thermal_terms_by_ωB97M-V_kJ_per_mol": -9.2}, "starts_in_the_search": 11137, "series": ["M(OH)F(H₂O)–NHM(OH)₂(H₂O), in which what changes is the element M", "Al(OH)F(H₂O)–NHAl(OH)₂(H₂O) with each etchant"], "structures_ang": {"the separate cluster": ["O 0.957 2.747 -0.684", "Al 0.878 1.086 -0.197", "O 2.203 0.341 0.637", "O 0.548 0.195 -1.786", "N -0.664 0.599 0.818", "Al -1.328 -1.195 0.680", "O -1.091 -1.520 -1.047", "O -0.530 -2.275 1.784", "F -2.986 -1.183 1.078", "H 1.302 3.404 -0.065", "H 3.103 0.472 0.310", "H -0.138 -0.588 -1.641", "H 0.294 0.703 -2.574", "H -1.426 1.239 0.563", "H -1.068 -2.429 -1.379", "H -0.480 0.797 1.810", "H 0.425 -2.395 1.695"], "the reactants' complex": ["O 0.959 -3.894 0.180", "Al 0.896 -2.154 0.081", "O 0.737 -1.480 1.719", "O 2.165 -1.391 -0.892", "N -0.626 -1.383 -0.750", "Al -0.793 0.596 -0.835", "O -0.855 2.577 -0.870", "O 0.191 0.886 0.799", "F -1.759 0.629 -2.295", "O 1.411 3.282 0.434", "O -2.375 0.577 0.314", "O 0.917 0.679 -1.800", "O -1.876 -0.931 2.419", "H 1.189 -4.395 -0.613", "H 1.366 -1.712 2.416", "H 3.098 -1.439 -0.648", "H -2.407 -1.741 2.463", "H -0.663 -1.700 -1.725", "H -1.053 2.964 -1.738", "H 0.832 1.631 0.840", "H 0.535 0.094 1.309", "H -1.477 -1.769 -0.330", "H 2.237 3.379 -0.067", "H 1.439 3.970 1.118", "H -3.201 0.308 -0.117", "H -2.273 0.006 1.140", "H 1.546 -0.072 -1.527", "H 0.854 0.664 -2.768", "H -0.066 3.053 -0.507", "H -0.949 -1.233 2.250"], "saddle 1": ["O -0.999 -1.772 -3.483", "Al -0.314 -0.781 -2.216", "O -1.185 0.778 -2.001", "O 1.401 -0.478 -2.612", "N -0.180 -1.405 -0.473", "Al 1.146 0.800 0.820", "O -0.521 0.910 1.680", "O 0.428 2.005 -0.454", "F 2.081 1.832 1.806", "O -0.200 -0.777 3.792", "O 2.435 0.332 -0.476", "O 1.484 -0.879 1.678", "O -2.678 0.828 0.257", "H -1.943 -1.977 -3.448", "H -1.518 1.244 -2.781", "H 1.645 -0.043 -3.441", "H -2.267 0.833 -0.647", "H -1.078 -1.459 0.014", "H -0.634 0.355 2.489", "H 1.087 2.485 -0.983", "H -0.262 1.629 -1.123", "H 0.188 -2.362 -0.473", "H -0.777 -1.534 3.986", "H 0.048 -0.409 4.656", "H 2.085 0.018 -1.416", "H 3.137 -0.282 -0.205", "H 0.969 -1.441 1.038", "H 1.032 -0.987 2.555", "H -1.394 0.905 1.156", "H -3.215 1.633 0.305"], "the products' complex": ["O -1.697 -0.203 0.019", "Al -0.001 -0.011 -0.874", "O 0.715 -1.396 0.279", "O -0.643 1.252 -2.019", "N -0.464 -1.442 -2.222", "Al -0.579 -0.262 3.386", "O 1.460 1.999 -3.442", "O 0.801 -1.215 2.834", "F -0.801 -0.367 5.074", "O 0.584 1.284 0.439", "O -0.285 1.394 2.850", "O 1.789 0.050 -1.692", "O -1.983 -0.843 2.488", "H -2.366 0.469 -0.181", "H 0.786 -1.302 1.297", "H -0.959 2.056 -1.585", "H -2.285 -1.752 2.622", "H 0.122 -2.282 -2.198", "H 0.557 1.824 -3.040", "H -1.822 -0.491 0.993", "H 1.681 -1.017 3.182", "H -1.432 -1.761 -2.128", "H 1.527 1.505 0.478", "H 0.214 1.354 1.391", "H 0.530 -2.330 0.100", "H -0.963 2.068 2.997", "H -0.379 -1.065 -3.171", "H 1.911 0.767 -2.377", "H 2.582 0.013 -1.135", "H 1.400 1.704 -4.364"]}, "run_times": ["search by a learned potential (OrbMol-v2) plus a model of solvation (30 atoms): 631 s on 32 vCPUs (AMD EPYC).", "convergence of saddles, with the descents to their ends, by B3LYP-D4 in C-PCM water, in PySCF (30 atoms): 862 s on 16 vCPUs (AMD EPYC).", "relaxation of the lowest candidates by B3LYP-D4 in C-PCM water, in PySCF, 3 runs (30 atoms): 330 to 450 s each on 16 vCPUs (AMD EPYC).", "search by a learned potential (OrbMol-v2) plus a model of solvation, 10 runs (11 to 30 atoms): 48 to 1,047 s each on 16 vCPUs (AMD EPYC, Intel Xeon).", "vibrations by B3LYP-D4 in C-PCM water, in PySCF, 3 runs (30 atoms): 549 to 953 s each on 32 vCPUs (AMD EPYC, Intel Xeon).", "def2-TZVPD single points in PySCF, in four functionals in SMD water, and in ωB97M-V also in C-PCM and a vacuum, 4 runs (30 atoms): 531 to 690 s each on 8 vCPUs (AMD EPYC, Intel Xeon).", "relaxation of the lowest candidates by B3LYP-D4 in C-PCM water, in PySCF (17 atoms): 157 s on 8 vCPUs (AMD EPYC).", "vibrations by B3LYP-D4 in C-PCM water, in PySCF (17 atoms): 214 s on 16 vCPUs (AMD EPYC).", "relaxation of the lowest candidates by B3LYP-D4 in C-PCM water, in PySCF, 4 runs (3 to 13 atoms): 17 to 121 s each on 4 vCPUs (AMD EPYC).", "vibrations by B3LYP-D4 in C-PCM water, in PySCF, 4 runs (3 to 13 atoms): 7 to 149 s each on 4 vCPUs (AMD EPYC, Intel Xeon).", "search by a learned potential (OrbMol-v2) plus a model of solvation, 2 runs (3 to 9 atoms): 10 to 191 s each on 4 vCPUs (AMD EPYC).", "def2-TZVPD single points in PySCF, in four functionals in SMD water, and in ωB97M-V also in C-PCM and a vacuum, 5 runs (3 to 17 atoms): 18 to 362 s each on 4 vCPUs (AMD EPYC, Intel Xeon)."]}